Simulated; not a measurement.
{"subject": "Diffusion of S in place of Al, with one Al vacancy, along the Σ5 (310)[001] symmetric tilt boundary of NiAl (CsCl type)", "series": ["Vacancies, alone or with a guest, diffusing along the Σ5 (310)[001] symmetric tilt boundary of NiAl (CsCl type), in which the moving element changes", "Diffusion of S in place of Al, with one Al vacancy, along grain boundaries of NiAl (CsCl type), in which the boundary changes"], "method": "Plane-wave PAW r²SCAN, at a cutoff of 480 eV, with no spin–orbit coupling, zero-point energy, tunnelling or entropy. The periodic cell has 168 sites and one defect, 8.6 Å from its images. Its size is fixed, as are the atoms at its second boundary, 13.1 Å away. The perfect crystal's cell has 128 sites, and meshes that are about as dense. A learned potential proposed the defect's forms and the hops between them, some of several atoms at once, within about 4.5 Å of the boundary. An optimiser of ours then relaxed on r²SCAN's forces the forms that might be lowest, and the forms and saddles of the lowest routes, aiming at 0.03 eV/Å, on 5 k-points and with a Gaussian smearing of 0.25 eV. Those runs had no spin. It passed by those of the host's hops that the potential, corrected by the case's DFT results, put about 0.3 eV or more under their route's top. For some lesser hop it found only a path that stays under the route's top, and no saddle. Hops in which atoms pass from site to site in a ring round the cell, or that take an antisite about half its width from the rest of the defect, were left out. Each relaxed hop was traced from end to end, in steps that move no atom by more than about 1 Å, so a short one may have no points but its ends and its top. No frequencies were calculated. Each energy is a single point on 28 k-points, with a search for lower electronic states, extrapolated from a smearing of 0.15 eV. There the program solves a few k-points and interpolates to the rest, and the search's trials take a coarser mesh. The other methods are such single points on r²SCAN's deciding structures, on 28 k-points, scaled to their own volume of NiAl: PBEsol (360 eV, lengths × 0.9993) and RPBE (360 eV, lengths × 1.0186). Lengths, charges and moments are r²SCAN's. A route is a chain of hops that carries S on without end, at least partly along the named direction, and its migration barrier is its highest point over that defect's lowest form. A guest and its vacancy or extra atom travel together, within about half the cell's width, so routes on which they part are left out. Of the host's atoms only Al was sent from site to site, so forms and routes with antisites weren't sought, though any that turned up count. They could raise or lower the barrier. Each migration barrier counts from the lowest state in its own cell, so where the boundary binds the mover it can have a higher one than the crystal and still carry more.", "known_errors": "In random cases without a gap, a second search, twice as hard and on another potential, changed the easiest direction's value by 0.03 eV on average (2% of the mean value), and by over 0.1 eV in 4 of 32, and the other direction's by 0.02 eV on average (1% of the mean value), and by over 0.1 eV in 3 of 32. In tests, mostly of metals' grain boundaries, a new search in a cell of about twice the area changed the easiest direction's value by 0.15 eV on average (8% of the mean value), and by over 0.1 eV in 7 of 12, and the other direction's by 0.13 eV on average (6% of the mean value), and by over 0.1 eV in 3 of 11. One ordered boundary or interface at 0 K isn't a real one, which is more disordered and has many routes. ", "lab_check": "Too few measurements could be compared to pass or fail our migration barriers in conducting compounds. The mean error of r²SCAN was 1.56 eV for 3 loosely measured activation energies of guests in films of TiN (205% of their size, with all of ours too high). Such measurements disagree widely, and a film may have open gaps between its grains.", "clean_boundary": {"method": "r²SCAN", "crystal": "CsCl type", "sigma": 5, "disorientation_deg": 36.87, "energy_J_m2": 1.22, "excess_volume_A": 0.39, "work_of_separation_J_m2": 3.52, "roomiest_hole_radius_A": 2.18, "roomiest_hole_radius_in_the_bulk_A": 1.6, "repeat_in_coincidence_cells": 1, "found_by": "A search of 664 trials on interatomic potentials, ranked by the learned PET-MAD, varied the grains' slide, the boundary's number of atoms and its repeat, at the crystal's composition. r²SCAN relaxed the lowest candidates, and this is the lowest of those that ended soundly, or the simplest that ties with it."}, "doubts": ["At the boundary a lone Al vacancy's lowest form has antisites in r²SCAN. Those weren't sought systematically beside the guest, so the pair may be only metastable, and its values don't compare with that vacancy's.", "Some of these results are doubtful; see the notes after them."], "in_the_perfect_crystal": [{"defect": "S in place of Al, with one Al vacancy", "searched": {"PET-MAD": {"starts": 20, "forms": 5, "paths": 10}, "r²SCAN": {"forms": 3, "paths": 2}}, "forms": [{"form": "A", "S": {"neighbours_A": {"Ni": [2.13, 2.21, 2.22, 2.28]}, "next_atom_beyond_those_A": 2.7, "Voronoi_volume_A3": 13.8, "from_the_nearest_Al_site_A": 0.99, "Bader_charge_e": -0.81}, "antisites": ["Ni on Al, 2.5 Å from the empty site"], "atoms_between_sites": ["S"], "element_of_the_empty_site": "Ni", "emptiest_Al_site_before_it_was_emptied": {"neighbours_A": {"Ni": [2.48, 2.48, 2.48, 2.48, 2.48, 2.48, 2.48, 2.48], "Al": [2.86, 2.86, 2.86, 2.86, 2.86, 2.86]}, "next_atom_beyond_those_A": 4.05, "Voronoi_volume_A3": 11.7}, "nearest_atom_to_that_site_now_A": 0.12, "S_to_that_A": 2.03, "host_atoms_well_off_their_sites": 1, "over_the_lowest_form_eV": {"r²SCAN": 0.0}}, {"form": "B", "S": {"neighbours_A": {"Ni": [2.21, 2.21, 2.23, 2.23]}, "next_atom_beyond_those_A": 2.74, "Voronoi_volume_A3": 12.2, "from_the_nearest_Al_site_A": 0.45, "Bader_charge_e": -0.72}, "emptiest_Al_site_before_it_was_emptied": {"neighbours_A": {"Ni": [2.48, 2.48, 2.48, 2.48, 2.48, 2.48, 2.48, 2.48], "Al": [2.86, 2.86, 2.86, 2.86, 2.86, 2.86]}, "next_atom_beyond_those_A": 4.05, "Voronoi_volume_A3": 11.7}, "nearest_atom_to_that_site_now_A": 2.42, "S_to_that_A": 2.42, "over_the_lowest_form_eV": {"r²SCAN": 0.62}}, {"form": "C", "S": {"neighbours_A": {"Ni": [2.22, 2.23, 2.4, 2.43, 2.45, 2.47], "Al": [2.71, 2.72]}, "next_atom_beyond_those_A": 2.81, "Voronoi_volume_A3": 11.6, "from_the_nearest_Al_site_A": 0.34, "Bader_charge_e": -0.83}, "emptiest_Al_site_before_it_was_emptied": {"neighbours_A": {"Ni": [2.48, 2.48, 2.48, 2.48, 2.48, 2.48, 2.48, 2.48], "Al": [2.86, 2.86, 2.86, 2.86, 2.86, 2.86]}, "next_atom_beyond_those_A": 4.05, "Voronoi_volume_A3": 11.7}, "nearest_atom_to_that_site_now_A": 2.45, "S_to_that_A": 3.71, "over_the_lowest_form_eV": {"r²SCAN": 1.19}}], "main_hops": [{"hop": 1, "between_forms": ["B", "B"], "atoms_that_move_A": [["S", 1.98]], "S_at_the_top": {"neighbours_A": {"Ni": [2.12, 2.12, 2.13, 2.13]}, "next_atom_beyond_those_A": 3.17, "Voronoi_volume_A3": 14.5, "Bader_charge_e": -0.63}, "top_over_its_two_ends_eV": {"r²SCAN": [0.31, 0.31]}, "top_over_the_lowest_form_eV": {"r²SCAN": 0.94}}, {"hop": 2, "between_forms": ["B", "C"], "atoms_that_move_A": [["Al", 2.8]], "Al_at_the_top": {"neighbours_A": {"Ni": [2.26, 2.26, 2.36, 2.36], "S": [2.55]}, "next_atom_beyond_those_A": 3.01, "Voronoi_volume_A3": 15.3, "Bader_charge_e": 1.91}, "top_over_its_two_ends_eV": {"r²SCAN": [1.7, 1.13]}, "top_over_the_lowest_form_eV": {"r²SCAN": 2.32}}], "lowest_route_in_any_direction": {"hops_in_a_repeat": 5, "repeat_A": 2.86, "highest_hop": 2, "migration_barrier_eV": {"r²SCAN": 2.32, "PBEsol": 2.18, "RPBE": 1.93}}}], "structures": {"of": "S in place of Al, with one Al vacancy, at the boundary, relaxed in r²SCAN", "cell_A": [[8.5913, 0.0, 0.0], [0.0, 9.056, 0.0], [0.0, 0.0, 26.1439]], "boundary_at_z_A": 13.07, "symbols": "Ni Ni Ni Ni Ni Ni Ni Ni Ni Al Al Al Al Al Al Al Al Al Al Al Al Al Al Al Ni Ni Ni Ni Ni Ni Ni Ni Ni Ni Ni Ni Ni Ni Ni Ni Ni Ni Ni Ni Ni Ni Ni Ni Ni Ni Ni Ni Ni Ni Ni Ni Ni Ni Ni Ni Ni Ni Ni Ni Ni Ni Ni Ni Ni Ni Ni Ni Ni Ni Ni Ni Ni Ni Ni Ni Ni Ni Ni Ni Ni Ni Ni Ni Ni Ni Ni Ni Ni Ni Ni Ni Ni Ni Ni Al Al Al Al Al Al Al Al Al Al Al Al Al Al Al Al Al Al Al Al Al Al Al Al Al Al Al Al Al Al Al Al Al Al Al Al Al Al Al Al Al Al Al Al Al Al Al Al Al Al Al Al Al Al Al Al Al Al Al Al Al Al Al Al Al Al Al S", "lowest_form_A": [[0.0, 1.01, 0.0], [0.0, 7.2, 1.18], [0.0, 7.2, 24.96], [2.86, 1.01, 0.0], [2.86, 7.2, 1.18], [2.86, 7.2, 24.96], [5.73, 1.01, 0.0], [5.73, 7.2, 1.18], [5.73, 7.2, 24.96], [1.43, 5.4, 0.0], [1.43, 2.71, 1.27], [1.43, 0.0, 1.85], [1.43, 0.0, 24.29], [1.43, 2.71, 24.87], [4.3, 5.4, 0.0], [4.3, 2.71, 1.27], [4.3, 0.0, 1.85], [4.3, 0.0, 24.29], [4.3, 2.71, 24.87], [7.16, 5.4, 0.0], [7.16, 2.71, 1.27], [7.16, 0.0, 1.85], [7.16, 0.0, 24.29], [7.16, 2.71, 24.87], [0.0, 4.57, 2.02], [0.0, 1.76, 2.98], [0.0, 8.17, 3.75], [0.0, 5.44, 4.74], [0.01, 2.69, 5.69], [0.01, -0.02, 6.58], [0.01, 6.34, 7.42], [-0.0, 3.6, 8.34], [0.01, 0.87, 9.32], [0.01, 7.26, 10.13], [-0.05, 4.44, 11.08], [-0.03, 1.83, 11.9], [-0.1, 8.27, 13.12], [-0.03, 1.89, 14.26], [0.04, 4.56, 14.96], [0.04, 7.31, 15.96], [0.01, 0.95, 16.82], [0.01, 3.68, 17.77], [0.01, 6.39, 18.69], [0.0, 0.03, 19.55], [0.0, 2.73, 20.46], [0.0, 5.47, 21.4], [0.0, 8.19, 22.39], [-0.0, 1.78, 23.16], [0.0, 4.58, 24.13], [2.86, 4.57, 2.01], [2.86, 1.76, 2.98], [2.86, 8.17, 3.75], [2.86, 5.43, 4.73], [2.87, 2.69, 5.69], [2.86, -0.02, 6.58], [2.86, 6.33, 7.45], [2.86, 3.64, 8.38], [2.87, 0.86, 9.37], [2.87, 7.22, 10.27], [2.86, 4.43, 11.08], [2.87, 1.8, 11.89], [2.86, 8.42, 13.1], [2.87, 1.89, 14.25], [2.87, 4.55, 15.02], [2.87, 7.28, 15.87], [2.87, 0.94, 16.8], [2.87, 3.69, 17.77], [2.86, 6.39, 18.7], [2.87, 0.02, 19.56], [2.86, 2.73, 20.45], [2.86, 5.47, 21.41], [2.86, 8.19, 22.39], [2.86, 1.77, 23.16], [2.86, 4.58, 24.13], [5.73, 4.57, 2.02], [5.73, 1.76, 2.98], [5.73, 8.17, 3.75], [5.73, 5.44, 4.74], [5.72, 2.69, 5.69], [5.72, -0.02, 6.58], [5.72, 6.34, 7.42], [5.73, 3.6, 8.34], [5.72, 0.87, 9.32], [5.72, 7.26, 10.13], [5.78, 4.44, 11.08], [5.76, 1.82, 11.9], [5.83, 8.27, 13.12], [5.76, 1.89, 14.26], [5.69, 4.56, 14.96], [5.69, 7.31, 15.96], [5.72, 0.95, 16.82], [5.72, 3.68, 17.77], [5.72, 6.39, 18.69], [5.72, 0.03, 19.55], [5.73, 2.73, 20.46], [5.73, 5.47, 21.4], [5.73, 8.19, 22.39], [5.73, 1.78, 23.16], [5.73, 4.58, 24.13], [1.43, 6.34, 2.92], [1.43, 3.62, 3.86], [1.44, 0.88, 4.76], [1.44, 7.26, 5.62], [1.44, 4.52, 6.56], [1.45, 1.78, 7.5], [1.46, 8.13, 8.4], [1.4, 5.42, 9.3], [1.42, 2.7, 10.18], [1.38, 9.01, 11.2], [1.42, 3.57, 13.06], [1.35, 6.43, 14.05], [1.42, 9.11, 14.95], [1.44, 2.78, 15.96], [1.44, 5.49, 16.84], [1.45, 8.19, 17.74], [1.44, 1.84, 18.65], [1.43, 4.57, 19.59], [1.43, 7.29, 20.52], [1.43, 0.91, 21.38], [1.43, 3.64, 22.28], [1.43, 6.35, 23.22], [4.3, 6.34, 2.92], [4.3, 3.62, 3.86], [4.29, 0.88, 4.76], [4.29, 7.25, 5.62], [4.29, 4.52, 6.56], [4.28, 1.78, 7.5], [4.27, 8.13, 8.4], [4.33, 5.42, 9.31], [4.31, 2.7, 10.18], [4.35, 9.01, 11.2], [4.32, 3.57, 13.05], [4.38, 6.43, 14.06], [4.32, 9.11, 14.95], [4.3, 2.78, 15.96], [4.29, 5.49, 16.84], [4.28, 8.19, 17.74], [4.29, 1.84, 18.65], [4.3, 4.57, 19.59], [4.3, 7.29, 20.52], [4.3, 0.91, 21.38], [4.3, 3.64, 22.28], [4.3, 6.36, 23.22], [7.16, 6.34, 2.92], [7.16, 3.62, 3.86], [7.16, 0.88, 4.76], [7.16, 7.26, 5.62], [7.16, 4.53, 6.55], [7.16, 1.77, 7.48], [7.16, 8.13, 8.37], [7.16, 5.42, 9.25], [7.16, 2.7, 10.15], [7.16, 9.02, 11.16], [7.16, 6.38, 11.8], [7.16, 3.69, 13.06], [7.16, 6.43, 14.31], [7.16, 9.11, 15.01], [7.16, 2.81, 15.98], [7.16, 5.48, 16.86], [7.16, 8.19, 17.75], [7.16, 1.84, 18.65], [7.16, 4.57, 19.58], [7.16, 7.29, 20.51], [7.16, 0.91, 21.38], [7.16, 3.64, 22.28], [7.16, 6.36, 23.22], [2.87, 6.26, 12.28]], "top_of_the_easiest_route_A": [[0.0, 1.01, 0.0], [0.0, 7.2, 1.18], [0.0, 7.2, 24.96], [2.86, 1.01, 0.0], [2.86, 7.2, 1.18], [2.86, 7.2, 24.96], [5.73, 1.01, 0.0], [5.73, 7.2, 1.18], [5.73, 7.2, 24.96], [1.43, 5.4, 0.0], [1.43, 2.71, 1.27], [1.43, 0.0, 1.85], [1.43, 0.0, 24.29], [1.43, 2.71, 24.87], [4.3, 5.4, 0.0], [4.3, 2.71, 1.27], [4.3, 0.0, 1.85], [4.3, 0.0, 24.29], [4.3, 2.71, 24.87], [7.16, 5.4, 0.0], [7.16, 2.71, 1.27], [7.16, 0.0, 1.85], [7.16, 0.0, 24.29], [7.16, 2.71, 24.87], [-0.0, 4.57, 2.01], [-0.01, 1.76, 2.97], [-0.01, 8.16, 3.74], [-0.01, 5.42, 4.74], [-0.01, 2.68, 5.68], [0.0, -0.02, 6.53], [-0.01, 6.31, 7.41], [-0.0, 3.58, 8.36], [0.0, 0.83, 9.32], [-0.06, 7.22, 10.05], [-0.04, 4.41, 11.1], [-0.05, 1.74, 11.91], [0.07, 8.19, 13.13], [-0.0, 1.87, 14.28], [0.01, 4.54, 14.97], [0.02, 7.34, 16.08], [0.04, 0.97, 16.84], [0.02, 3.67, 17.78], [0.02, 6.39, 18.7], [0.02, 0.04, 19.58], [0.02, 2.74, 20.47], [0.01, 5.47, 21.4], [0.01, 8.19, 22.39], [0.0, 1.78, 23.17], [0.0, 4.58, 24.14], [2.86, 4.57, 2.01], [2.86, 1.76, 2.97], [2.86, 8.16, 3.74], [2.86, 5.42, 4.74], [2.85, 2.67, 5.67], [2.84, -0.03, 6.53], [2.85, 6.3, 7.42], [2.85, 3.6, 8.37], [2.85, 0.84, 9.34], [2.83, 7.22, 10.1], [2.85, 4.52, 11.18], [2.85, 1.74, 11.91], [2.8, 8.18, 13.07], [2.88, 1.88, 14.26], [2.92, 4.6, 14.88], [2.89, 7.34, 16.04], [2.91, 0.97, 16.81], [2.9, 3.68, 17.77], [2.9, 6.38, 18.7], [2.89, 0.04, 19.59], [2.88, 2.73, 20.48], [2.88, 5.46, 21.4], [2.87, 8.19, 22.39], [2.87, 1.78, 23.17], [2.87, 4.58, 24.14], [5.72, 4.57, 2.01], [5.72, 1.76, 2.97], [5.72, 8.16, 3.74], [5.72, 5.42, 4.75], [5.71, 2.68, 5.68], [5.71, -0.02, 6.53], [5.7, 6.32, 7.41], [5.7, 3.56, 8.37], [5.69, 0.84, 9.31], [5.7, 7.28, 9.95], [5.75, 4.26, 11.04], [5.74, 1.72, 11.88], [5.93, 8.4, 13.18], [5.79, 1.85, 14.25], [5.82, 4.53, 14.98], [5.74, 7.33, 15.99], [5.73, 0.96, 16.82], [5.73, 3.68, 17.79], [5.74, 6.38, 18.7], [5.74, 0.04, 19.59], [5.74, 2.74, 20.47], [5.74, 5.46, 21.41], [5.74, 8.19, 22.4], [5.74, 1.78, 23.17], [5.73, 4.58, 24.14], [1.43, 6.33, 2.92], [1.42, 3.61, 3.85], [1.42, 0.87, 4.74], [1.42, 7.24, 5.6], [1.42, 4.49, 6.55], [1.43, 1.76, 7.49], [1.42, 8.11, 8.34], [1.41, 5.38, 9.26], [1.42, 2.69, 10.21], [1.41, 8.98, 11.16], [1.37, 3.53, 13.04], [1.4, 6.46, 14.37], [1.47, 9.11, 14.98], [1.48, 2.81, 15.95], [1.47, 5.46, 16.87], [1.47, 8.22, 17.8], [1.46, 1.85, 18.66], [1.45, 4.57, 19.59], [1.45, 7.29, 20.52], [1.44, 0.91, 21.39], [1.44, 3.64, 22.29], [1.44, 6.35, 23.22], [4.29, 6.33, 2.92], [4.29, 3.61, 3.86], [4.28, 0.88, 4.74], [4.28, 7.24, 5.6], [4.28, 4.49, 6.56], [4.27, 1.76, 7.48], [4.24, 8.13, 8.31], [4.29, 5.4, 9.32], [4.24, 2.65, 10.18], [4.32, 8.9, 11.22], [4.35, 3.46, 13.03], [6.04, 6.32, 12.01], [4.3, 9.04, 14.93], [4.32, 2.81, 15.93], [4.33, 5.49, 16.79], [4.32, 8.21, 17.78], [4.31, 1.85, 18.66], [4.31, 4.57, 19.59], [4.31, 7.29, 20.53], [4.31, 0.91, 21.4], [4.31, 3.64, 22.29], [4.3, 6.36, 23.22], [7.15, 6.33, 2.92], [7.15, 3.61, 3.86], [7.15, 0.88, 4.74], [7.15, 7.24, 5.6], [7.14, 4.5, 6.56], [7.15, 1.76, 7.47], [7.15, 8.14, 8.29], [7.12, 5.39, 9.3], [7.17, 2.62, 10.14], [7.16, 8.91, 11.15], [9.79, 6.35, 11.8], [7.14, 3.64, 13.04], [7.21, 6.47, 14.28], [7.22, 9.11, 15.06], [7.18, 2.79, 15.98], [7.17, 5.48, 16.86], [7.16, 8.21, 17.79], [7.17, 1.85, 18.66], [7.18, 4.57, 19.59], [7.17, 7.29, 20.52], [7.17, 0.91, 21.39], [7.17, 3.64, 22.29], [7.17, 6.35, 23.22], [3.34, 5.87, 13.0]]}, "notes_on_the_results": {"doubts": ["For S in place of Al, with one Al vacancy, at the boundary: its route along [1-30] passes a form with an atom on another element's site, and such routes weren't sought systematically.", "For S in place of Al, with one Al vacancy, in the perfect crystal: its lowest form has an atom on another element's site, and might come apart. Such forms weren't sought systematically, so other cells may have one that was missed. In r²SCAN, at the relaxations' settings, it lies 0.62 eV under the lowest relaxed form with none, from which its barriers would be that much lower. Its routes don't pass that form, so its barriers assume equilibrium between the forms, and leaving it may take more.", "In the perfect crystal a lone Al vacancy's lowest form has antisites in r²SCAN. Those weren't sought systematically beside the guest, so the pair may be only metastable, and its values don't compare with that vacancy's."]}, "run_times": ["search for forms and paths on the learned potential PET-MAD (167 atoms): 3,252 s on 16 vCPUs (AMD EPYC).", "r²SCAN relaxations of forms, paths and saddles in the DFT code, 22 runs (167 atoms): 10 to 92 s each on one H100.", "force constants on the learned potential PET-MAD, from which DFT's optimiser starts, 20 runs (167 atoms): 40 to 197 s each on 8 vCPUs (AMD EPYC, Intel Xeon).", "search for forms and paths on the learned potential PET-MAD, 15 runs (127 to 167 atoms): 3 to 753 s each on 8 vCPUs (AMD EPYC, Intel Xeon).", "r²SCAN single point, with a search for lower electronic states, in the DFT code, 18 runs (127 to 167 atoms): 34 to 61 s each on one H100.", "PBEsol stresses of the perfect crystal, for its lattice, in the DFT code (2 atoms): 5 s on 16 vCPUs (AMD EPYC).", "PBEsol single point, with a search for lower electronic states, in the DFT code, 6 runs (127 to 167 atoms): 19 to 33 s each on one H100.", "RPBE stresses of the perfect crystal, for its lattice, in the DFT code (2 atoms): 7 s on 16 vCPUs (AMD EPYC).", "RPBE single point, with a search for lower electronic states, in the DFT code, 7 runs (127 to 167 atoms): 18 to 37 s each on one H100.", "r²SCAN single point, with a search for lower electronic states, in the DFT code, 2 runs (128 to 168 atoms): 32 to 44 s each on one H200.", "PBEsol single point, with a search for lower electronic states, in the DFT code, 2 runs (128 to 168 atoms): 24 to 25 s each on one H200.", "RPBE single point, with a search for lower electronic states, in the DFT code (168 atoms): 22 s on one H200.", "r²SCAN relaxations of forms, paths and saddles in the DFT code, 5 runs (127 atoms): 310 to 595 s each on 8 vCPUs (AMD EPYC 9755)."]}